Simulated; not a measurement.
{"formula": "Y4RuIr3", "space_group": "P4/mmm", "property": "optical response and colour of a metal", "method": {"name": "r²SCAN", "program": "dft", "known_error": "In our tests on 21 metals, its reflectance near 633 nm missed the measured one by 4 percentage points in the median, but by 19 to 28 in copper, TiN and AuAl₂, and in an earlier test by 38 in VN."}, "notes": ["The spectrum is that of independent particles, without local fields or spin–orbit coupling. The free electrons' damping isn't calculated, but taken as 0.1 eV. The transitions between bands are smeared by 0.1 eV, and their lifetimes, which would smooth peaks and dips, are left out.", "A reflectance is a flat surface's at normal incidence, and the colour is that of its mirror reflection in daylight. They and ε are means over polarisations. The film is free-standing and has that mean ε, and the sunlight is AM1.5G. The sphere is far smaller than the wavelength, and a value for a range is a mean over photon energy. The dip is the lowest clear local minimum from 390 to 750 nm, and its place is only rough.", "The lowest plasmon is taken as the first energy at which ε₁ rises through zero with an ε₂ under 2, or under 5 if that zero is sharp. The strongest peak of energy loss can lie far higher. Over 8 eV ε₁ often grazes zero, so the plasmon can be many eV wide, and another zero could have counted. Its energy hasn't been tested against measurement."], "caution": "The crystal's structure or ground state is in some doubt; see the notes after the results.", "values": {"unscreened_plasma_energy_of_free_electrons_eV": 4.6, "least_unscreened_plasma_energy_over_polarisations_eV": 4.54, "polarisation_of_plasmon_and_onset": "none, as they are those of the mean ε", "lowest_plasmon_eV": 11.41, "interband_onset_eV": null, "reflectance_percent": {"450 nm": 34, "550 nm": 47, "633 nm": 59, "650 nm": 61}, "permittivity_at_633_nm": {"ε1": -6.4, "ε2": 9.8}, "dip_in_reflectance": {"wavelength_nm": 460, "reflectance_percent": 34}, "interband_ε2": {"0.5 eV": 107, "0.75 eV": 66, "1 eV": 37, "1.25 eV": 23, "1.5 eV": 14, "2 eV": 9.2, "3 eV": 8.7, "5 eV": 12}, "plasmonic_quality_−ε1/ε2_at_633_nm": 0.66, "colour_CIELAB": {"L*": 74, "a*": 7, "b*": 15, "C*": 17}, "sunlight_absorbed_by_an_opaque_piece_percent": 37, "daylight_through_a_10_nm_film_percent": 44, "width_of_hyperbolic_range_eV": 0.0, "absorption_of_a_small_sphere_in_water_um2_per_um3": {"400 to 700 nm": 24, "700 to 1350 nm": 4.8}, "mean_interband_ε2_from_800_to_2500_nm": 44}, "structure": {"cell": {"a": 3.414, "c": 13.596}, "sites": [["Y", "2g", 0, 0, 0.1229], ["Y", "2g", 0, 0, 0.3741], ["Ru", "1c", 0.5, 0.5, 0], ["Ir", "1d", 0.5, 0.5, 0.5], ["Ir", "2h", 0.5, 0.5, 0.2496]], "relaxed_in": "r²SCAN", "starting_structure": "a calculated one from the Alexandria database"}, "ground_state": {"method": "r²SCAN", "program": "dft", "energy_above_hull_meV_per_atom": 33, "magnetic_order": "none"}, "notes_on_the_results": {"notes": ["The free electrons' plasma energy is 4.60 eV (4.5 across c and 4.7 along c). The mean ε₁ first rises through zero at 2.46 eV, but with an ε₂ of 7.6 that is too damped to count as a plasmon. The lowest zero that is sharp, or has little loss, is the plasmon at 11.41 eV.", "Up to 8 eV, the mean ε₂ of the transitions between bands has a local peak of 15 at 4.6 eV. It is already over 1 at 0.3 eV, the lowest energy that is looked at, so no onset is given. A clear window, in which it stays under 1 just above the plasmon, is looked for only where the plasmon lies under 5 eV.", "Between 0.5 and 5 eV, a small sphere of it in water absorbs with its most prominent peak at 2.36 eV, where its cross-section for each volume is 30 μm² per μm³ and ε is −0.94 + 7.5i for the polarisation that absorbs most. By 5 eV that cross-section has risen further, to 43. The sphere's plasmon needs ε₁ near −3.5 and a small ε₂.", "The remaining notes are on the crystal's structure and ground state.", "Another structure of this formula, one built by analogy with a form of LiY₄Ir₃, in space group I4/mmm, lies 12 meV per atom below the crystal."]}, "run_times": {"this_property": ["r²SCAN single point with independent-particle optics (8 atoms, 392 k-points, 142 bands, k·p interpolation between the k-points): 98 s on 4 vCPUs (AMD EPYC)."]}}